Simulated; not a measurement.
{"formula": "Ba6MgIn5", "space_group": "Cmmm", "property": "Bader charges", "method": {"name": "r²SCAN, with Bader's analysis of the density", "program": "our DFT code", "known_error": "In our tests on over 100 crystals, our DFT code's and VASP's mean charges of an element differed by 0.01 e in the median, and by about 0.3 e at most, in perchlorates, where our DFT code's match a calculation with all the electrons."}, "notes": ["Sites are numbered by element in the order of the structure's list, and are given only where an element's atoms differ by 0.05 e or more.", "A Bader charge is not an oxidation state: in a salt it's usually smaller, and in an alloy it also counts how the atoms share the space.", "Our own script averages the atoms' charges, and gives any maximum of the density on a bond between two like atoms of a non-metal or metalloid to those atoms."], "caution": "Some of these results are doubtful; see the notes after them.", "structure": {"cell": {"a": 6.065, "b": 18.212, "c": 8.572}, "sites": [["Ba", "4k", 0, 0, 0.2554], ["Ba", "8n", 0, 0.3306, 0.251], ["Mg", "2b", 0.5, 0, 0], ["In", "2c", 0.5, 0, 0.5], ["In", "4i", 0, 0.161, 0], ["In", "4j", 0, 0.1649, 0.5]], "relaxed_in": "r²SCAN", "starting_structure": "a calculated one from the Alexandria database"}, "values": {"mean_charges_e": null}, "ground_state": {"method": "r²SCAN", "program": "our DFT code", "energy_above_hull_meV_per_atom": 61, "magnetic_order": "antiferromagnetic"}, "notes_on_the_results": {"notes": ["A run for this analysis departs from the ground state's: a moment differs by 0.35 μB. So one of the two isn't converged, or they are in different states. For that reason its figures, which follow, don't count as the crystal's values.", "Bader charges, in e, as each element's mean: Ba +1.10, Mg −0.47 and In −1.22.", "Where an element's atoms differ, their charges by site are: In1 −1.27, In2 −1.27 and In3 −1.15.", "The atoms' regions have mean volumes, in Å³, of: Ba 32.2, Mg 38.8 and In 48.3.", "The remaining notes are on the crystal's structure and ground state.", "Only some starts reach its moments, and DFT often gives such a metal moments that the real one lacks, so this one's may not be real."]}, "run_times": {"this_property": ["Our DFT code, r²SCAN single point with Bader charges, 2 runs (24 atoms, 96 k-points, spin-polarised): 4.2 to 4.8 min each on 16 vCPUs (AMD EPYC)."]}}